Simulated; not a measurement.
{"formula": "Na5Li3Cl8", "space_group": "R-3m", "property": "relaxed structure and formation energy", "method": {"name": "r²SCAN", "program": "dft", "known_error": "On oxides and halides in our tests, it missed measured formation enthalpies by 0.07 eV per atom and volumes by 1% on average. Its competing phases and elements may have used any of our builds. Put on one zero, their energies agreed within 0.13 meV per atom in nine of ten, but about one magnetic run in fifty ended in another state."}, "notes": ["A learned potential took the relaxation's first steps, and DFT finished it. No distortion of lower symmetry was looked for, except any that an order of spins or orbitals brings, so the crystal may be unstable against one.", "The hull is built from a list of measured and predicted phases of these elements, in the same method. Most of those were relaxed by a learned potential and then loosely by DFT, which in a few left the potential's cell as it was.", "A label such as Na1 counts that element's sites, in the structure's order.", "The formation energy is relative to bcc Na, bcc Li and Cl₂ molecules.", "Our list of phases has no other structure of this formula, so none was compared.", "The gap of a halide in r²SCAN is typically 25 to 35% too narrow, by our tests."], "values": {"formation_energy_eV_per_atom": -2.071, "energy_above_hull_meV_per_atom": 17, "cohesive_energy_eV_per_atom": 3.35, "band_gap_eV": 6.29, "gap_is_direct": true, "least_direct_gap_eV": 6.29, "density_g_per_cm3": 2.17, "volume_Å3_per_atom": 20.07, "magnetic_order": "none", "dimensions_of_bonding": 3, "is_polar": false, "nearest_neighbours_Å": {"Li–Cl": 2.64, "Na–Cl": 2.72}, "neighbours": {"Na1": "6 Cl at 2.72 Å [NaCl₆ octahedron]", "Na2": "6 Cl at 2.72 Å [NaCl₆ octahedron, angles 87 to 93°]", "Na3": "6 Cl at 2.79 Å [NaCl₆ octahedron, angles 87 to 93°]", "Li": "6 Cl (4 at 2.64 and 2 at 2.65 Å) [LiCl₆ octahedron]", "Cl1": "3 Li at 2.65 Å and 3 Na at 2.79 Å", "Cl2": "2 Li at 2.64 Å and 4 Na (2 at 2.72 and 2 at 2.79 Å)"}, "shortest_distances_of_other_pairs_Å": {"Na–Na": 3.84, "Na–Li": 3.84, "Li–Li": 3.84}, "lowest_mixture_of_other_formulas": [{"formula": "NaCl", "space_group": "Fm-3m", "share_of_atoms": 0.625, "formation_energy_eV_per_atom": -2.098, "structure_is_from": "the Materials Project"}, {"formula": "LiCl", "space_group": "Fm-3m", "share_of_atoms": 0.375, "formation_energy_eV_per_atom": -2.071, "structure_is_from": "the Materials Project"}], "energy_above_that_mixture_meV_per_atom": 17}, "structure": {"cell": {"a": 7.674, "c": 18.889}, "sites": [["Na", "3a", 0, 0, 0], ["Na", "3b", 0, 0, 0.5], ["Na", "9d", 0.5, 0, 0.5], ["Li", "9e", 0.5, 0, 0], ["Cl", "6c", 0, 0, 0.2562], ["Cl", "18h", 0.1621, 0.8379, 0.5879]], "relaxed_in": "r²SCAN", "before_relaxation": {"source": "a calculated one from the Alexandria database", "space_group": "R-3m", "cell": {"a": 7.763, "c": 19.112}, "sites": [["Na", "3a", 0, 0, 0], ["Na", "3b", 0, 0, 0.5], ["Na", "9d", 0.5, 0, 0.5], ["Li", "9e", 0.5, 0, 0], ["Cl", "6c", 0, 0, 0.2566], ["Cl", "18h", 0.1618, 0.8382, 0.5883]]}}, "notes_on_the_results": {"notes": ["Through their 6 Cl, Na1 and Na2 each share edges with 6 Na and 6 Li, and corners with 6 Na (Na–Cl–Na 176°). Through its 6 Cl, Na3 shares edges with 8 Na and 4 Li, and corners with 6 Li. Through its 6 Cl, Li shares edges with 8 Na and 4 Li, and corners with 6 Na.", "The relaxed crystal is itself among the listed phases, one from Alexandria.", "No moments survive from a start with parallel spins.", "The band gap is direct, at Γ."]}, "run_times": {"relaxation_and_ground_state": ["The learned potential PET-MAD, first guess at the structure, which DFT may not use (16 atoms): 13 s on 4 vCPUs (AMD EPYC).", "r²SCAN single point, 2 runs (16 atoms): 11 s (5×5×5 k-mesh) and 21 s (3×3×3 k-mesh, spin-polarised) on 4 vCPUs (Intel Xeon).", "r²SCAN relaxation (16 atoms, 3×3×3 k-mesh, 4 steps): 10 s on 4 vCPUs (AMD EPYC).", "r²SCAN single point with band energies, 2 runs (16 atoms, 3×3×3 k-mesh): 6 s (bands at 3 k-points) and 13 s (bands at 32 k-points) on 4 vCPUs (Intel Xeon).", "Together these used 4.9 vCPU-minutes."]}}